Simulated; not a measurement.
{"formula": "Sb4Te2Se", "space_group": "R-3m", "property": "optical response and colour of a metal", "method": {"name": "r²SCAN+rVV10", "program": "dft", "known_error": "In our tests on 21 metals, its reflectance near 633 nm missed the measured one by 4 percentage points in the median, but by 19 to 28 in copper, TiN and AuAl₂, and in an earlier test by 38 in VN."}, "notes": ["The spectrum is that of independent particles, without local fields or spin–orbit coupling. The free electrons' damping isn't calculated, but taken as 0.1 eV. The transitions between bands are smeared by 0.1 eV, and their lifetimes, which would smooth peaks and dips, are left out.", "A reflectance is a flat surface's at normal incidence, and the colour is that of its mirror reflection in daylight. They and ε are means over polarisations. The film is free-standing and has that mean ε, and the sunlight is AM1.5G. The sphere is far smaller than the wavelength, and a value for a range is a mean over photon energy.", "Local fields would change ε most for light polarised perpendicular to its layers."], "caution": "Some of these results are doubtful; see the notes after them.", "values": {"unscreened_plasma_energy_of_free_electrons_eV": null, "polarisation_of_plasmon_and_onset": "none, as they are those of the mean ε", "lowest_plasmon_eV": null, "interband_onset_eV": null, "reflectance_percent": {"450 nm": 68, "550 nm": 67, "633 nm": 64, "650 nm": 64}, "permittivity_at_633_nm": {"ε1": 13, "ε2": 44}, "interband_ε2": {"0.5 eV": 19, "0.75 eV": 19, "1 eV": 21, "1.25 eV": 25, "1.5 eV": 38, "2 eV": 44, "3 eV": 22, "5 eV": 3.6}, "colour_CIELAB": {"L*": 85, "a*": -2, "b*": -2, "C*": 3}, "sunlight_absorbed_by_an_opaque_piece_percent": 38, "daylight_through_a_10_nm_film_percent": 8, "width_of_hyperbolic_range_eV": 0.0, "absorption_of_a_small_sphere_in_water_um2_per_um3": {"400 to 700 nm": 7.1, "700 to 1350 nm": 1.7}, "mean_interband_ε2_from_800_to_2500_nm": 24}, "structure": {"cell": {"a": 4.236, "c": 83.889}, "sites": [["Sb", "6c", 0, 0, 0.0328], ["Sb", "6c", 0, 0, 0.2473], ["Sb", "6c", 0, 0, 0.319], ["Sb", "6c", 0, 0, 0.4613], ["Te", "6c", 0, 0, 0.1849], ["Te", "6c", 0, 0, 0.3988], ["Se", "6c", 0, 0, 0.1069]], "relaxed_in": "r²SCAN+rVV10", "starting_structure": "a calculated one, made by putting other elements into a structure from the Materials Project or the Crystallography Open Database and relaxing it with the learned potential PET-OMat"}, "ground_state": {"method": "r²SCAN+rVV10", "program": "dft", "energy_above_hull_meV_per_atom": 4, "magnetic_order": "none"}, "notes_on_the_results": {"notes": ["In this method it is a semimetal, whose few free carriers depend on how the Fermi level is smeared. Their plasma energy comes out about 0.7 eV (0.8 across c and 0.5 along c), which is too rough to count as a value, and the plasmon gets none either.", "Up to 8 eV, the mean ε₂ of the transitions between bands has a local peak of 48 at 2.2 eV. It is already over 1 at 0.3 eV, the lowest energy that is looked at, so no onset is given.", "At 633 nm, depending on the polarisation, it reflects 65% across c and 61% along c, a contrast of 4 points.", "The absorption of a small sphere of it in water has no strong, clear peak between 0.5 and 5 eV, but rises to 144 μm² per μm³ by 5 eV. The sphere's plasmon needs ε₁ near −3.5 and a small ε₂.", "From 6.63 eV to 7.49 eV, ε₁ is negative for one polarisation and positive for another, and that is the widest of several such stretches. But to count as hyperbolic it has to be larger in size than ε₂ in both, and no such range is 0.05 eV wide. Within that stretch it comes nearest at 6.92 eV, where ε is −0.62 + 3.0i across c and 0.66 + 3.1i along c.", "The remaining notes are on the crystal's structure and ground state.", "The ground state's bands, in r²SCAN+rVV10, touch or overlap only slightly, and that functional can close a real gap.", "Spin–orbit coupling takes the ground state's density of states at the Fermi level from 0.04 to 0.08 per eV per atom."]}, "run_times": {"this_property": ["r²SCAN+rVV10 single point with independent-particle optics (14 atoms, 169 k-points, 117 empty bands): 44 min on 4 vCPUs (AMD EPYC 9R45)."]}}